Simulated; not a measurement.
{"formula": "WTe2", "space_group": "Pmn2_1", "property": "relaxed structure and ground state", "method": {"name": "PBEsol", "program": "dft", "in_general": "The crystal is relaxed with density functional theory in a plane-wave PAW code, using PBEsol, a GGA functional, with spin. DFT starts from a learned potential's guess (PET-MAD or PET-OMat) where that lies near the starting structure, and from the starting structure too where the guess goes far. A few collinear magnetic orders are tried wherever a moment survives, and the relaxation keeps the starting symmetry unless such an order lowers it. All this is at 0 K, for perfectly ordered crystals, without zero-point energy, spin–orbit coupling, a Hubbard U or long-range dispersion forces."}, "structure": {"cell": {"a": 3.452, "b": 6.25, "c": 14.28}, "sites": [["W", "2a", 0, 0.0488, 0], ["W", "2a", 0, 0.5953, 0.4853], ["Te", "2a", 0, 0.2014, 0.3907], ["Te", "2a", 0, 0.3057, 0.8466], ["Te", "2a", 0, 0.6549, 0.0944], ["Te", "2a", 0, 0.8513, 0.6387]], "relaxed_in": "PBEsol", "starting_structure": "a calculated one from the Materials Project", "before_relaxation": {"space_group": "Pmn2_1", "cell": {"a": 3.519, "b": 6.302, "c": 15.006}, "sites": [["W", "2a", 0, 0.044, 0], ["W", "2a", 0, 0.6004, 0.4856], ["Te", "2a", 0, 0.2042, 0.3955], ["Te", "2a", 0, 0.3027, 0.8545], ["Te", "2a", 0, 0.648, 0.0901], ["Te", "2a", 0, 0.8577, 0.6312]]}}, "values": {"volume_Å3_per_atom": 25.68, "density_g_per_cm3": 9.46, "formation_energy_eV_per_atom": -0.107, "band_gap_eV": 0.0, "magnetic_order": "none"}, "notes_on_the_results": {"notes": ["Relaxed WTe₂: space group Pmn2_1, 12 atoms in the primitive cell, 25.68 Å³ per atom, 9.46 g/cm³", "Neighbours: W1 has 6 Te at 2.70 to 2.81 Å and 4 W (2 at 2.82 and 2 at 3.45 Å) [WTe₆ octahedron, angles 76 to 117°]. W2 has 6 Te at 2.70 to 2.81 Å and 4 W (2 at 2.82 and 2 at 3.45 Å) [WTe₆ octahedron, angles 76 to 117°]. Te1 has 3 W (2 at 2.80 and 1 at 2.81 Å). Te2 has 3 W (2 at 2.70 and 1 at 2.72 Å). Te3 has 3 W (2 at 2.80 and 1 at 2.81 Å). Te4 has 3 W (2 at 2.70 and 1 at 2.71 Å).", "The strongest bonds, judged by their lengths, form layers, and the shortest contact between those is Te–Te at 4.00 Å.", "Formation energy: −0.107 eV per atom, from bcc W (space group Im-3m) and trigonal Te (space group P3_121).", "Magnetism: no moments. No lower state came from starting with parallel spins.", "Band gap (PBEsol): none, as the valence and conduction bands overlap, by at least 0.22 eV. The density of states at the Fermi level, averaged over about 0.1 eV, is 0.19 per eV per atom."]}, "run_times": {"this_calculation": ["PBEsol single point, 4 runs (12 atoms): from 12 s (108 k-points, light settings) to 21 s (108 k-points, spin-polarised, light settings) on 4 vCPUs (AMD EPYC), summing to 68 s.", "PBEsol relaxation, 2 runs (12 atoms): 14 s (120 k-points, 8 steps) and 24 s (294 k-points, 5 steps) on 16 vCPUs (AMD EPYC).", "PBEsol single point with band energies, 2 runs (12 atoms, 160 k-points): 19 s (bands at 156 k-points) and 45 s (bands at 446 k-points) on 16 vCPUs (AMD EPYC).", "PBEsol single point with band energies (12 atoms, 160 k-points, bands at 31 k-points): 25 s on 4 vCPUs (AMD EPYC).", "Together these used 33 vCPU-minutes."]}}